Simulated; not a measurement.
{"formula": "KBC4O8", "space_group": "Cmcm", "property": "Bader charges", "method": {"name": "r²SCAN, with Bader's analysis of the density", "program": "our DFT code", "known_error": "In our tests on over 100 crystals, our DFT code's and VASP's mean charges of an element differed by 0.01 e in the median, and by about 0.3 e at most, in perchlorates, where our DFT code's match a calculation with all the electrons."}, "notes": ["Sites are numbered by element in the order of the structure's list, and are given only where an element's atoms differ by 0.05 e or more.", "A Bader charge is not an oxidation state: in a salt it's usually smaller, and in an alloy it also counts how the atoms share the space.", "Our own script averages the atoms' charges, and gives any maximum of the density on a bond between two like atoms of a non-metal or metalloid to those atoms.", "The remaining notes are on the crystal's structure and ground state.", "The gap in r²SCAN is typically 20 to 30% too narrow, by our tests."], "values": {"mean_charges_e": {"K": 0.91, "B": 2.42, "C": 1.75, "O": -1.29}, "charges_of_unlike_sites_e": {"O1": -1.24, "O2": -1.35, "O3": -1.35, "O4": -1.22}, "mean_basin_volumes_Å3": {"K": 19.9, "B": 1.2, "C": 4.5, "O": 16.8}}, "structure": {"cell": {"a": 8.243, "b": 10.974, "c": 8.184}, "sites": [["K", "4c", 0, 0.0686, 0.25], ["B", "4c", 0, 0.5695, 0.25], ["C", "8f", 0, 0.2346, 0.6561], ["C", "8g", 0.0932, 0.373, 0.25], ["O", "8f", 0, 0.1458, 0.5697], ["O", "8f", 0, 0.3493, 0.6069], ["O", "8g", 0.1425, 0.4877, 0.25], ["O", "8g", 0.1773, 0.2834, 0.25]], "relaxed_in": "r²SCAN", "starting_structure": "a measured one from the Crystallography Open Database"}, "ground_state": {"method": "r²SCAN", "program": "our DFT code", "energy_above_hull_meV_per_atom": 77, "magnetic_order": "none"}, "notes_on_the_results": {"notes": ["The basins leave out 6% of the cell, where the density is under 0.001 electrons per bohr³."]}, "run_times": {"this_property": ["Our DFT code, r²SCAN single point with Bader charges (28 atoms, 128 k-points): 20 s on 16 vCPUs (AMD EPYC)."]}}